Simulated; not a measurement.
{"formula": "La2Ir3CuSb4", "space_group": "P-4m2", "property": "Mössbauer parameters", "of": {"nucleus": "121Sb"}, "method": {"name": "r²SCAN", "program": "dft", "known_error": "In our tests its isomer shifts missed 16 measured ones by 0.5 mm/s on average, and its quadrupole couplings missed 83 measured ones of various elements, three of them Sb's, by 10% in the median."}, "notes": ["The parameters are for atoms at rest. Velocities are for the γ ray of 37.13 keV. The coupling is eQVzz, for the ground level's tabulated quadrupole moment Q of −543 mb (Stone, IAEA, INDC(NDS)-0833, 2021). A site's number counts its element's sites in the structure's order.", "The isomer shift is against InSb, from the density at the nucleus by a straight line that is fitted to the measured shifts of 16 sites. In our tests that line put InSb itself at +0.47 mm/s, and not at zero. How well it ranks similar crystals hasn't been tested.", "Spin–orbit coupling is left out, which can move the gradients at and beside Ir and Sb. In our tests it moved some heavy elements' by next to nothing, and Bi's in Bi₂Se₃ by over half.", "Where the asymmetry is near 1, the signs and Vzz's axis say little."], "structure": {"cell": {"a": 4.599, "c": 10.384}, "sites": [["La", "2g", 0, 0.5, 0.2438], ["Ir", "1a", 0, 0, 0], ["Ir", "2g", 0, 0.5, 0.6199], ["Cu", "1b", 0.5, 0.5, 0], ["Sb", "1c", 0.5, 0.5, 0.5], ["Sb", "1d", 0, 0, 0.5], ["Sb", "2g", 0, 0.5, 0.8713]], "relaxed_in": "r²SCAN", "starting_structure": "a calculated one from the Alexandria database"}, "values": {"sites": {"Sb1": {"isomer_shift_mm_per_s": 2.05, "quadrupole_coupling_mm_per_s": 4.62, "Vzz_1e21_V_per_m2": -10.5, "asymmetry": 0, "Vzz_axis": "along c"}, "Sb2": {"isomer_shift_mm_per_s": 1.86, "quadrupole_coupling_mm_per_s": 4.83, "Vzz_1e21_V_per_m2": -11.0, "asymmetry": 0, "Vzz_axis": "along c"}, "Sb3": {"isomer_shift_mm_per_s": 2.23, "quadrupole_coupling_mm_per_s": -1.39, "Vzz_1e21_V_per_m2": 3.18, "asymmetry": 0.86, "Vzz_axis": "at right angles to c"}}, "mean_isomer_shift_mm_per_s": 2.09}, "ground_state": {"method": "r²SCAN", "program": "dft", "energy_above_hull_meV_per_atom": 39, "magnetic_order": "none"}, "notes_on_the_results": {"notes": ["By Löwdin's projections, Sb1's valence shell holds 1.53 s and 3.34 p electrons, of which the p orbital along the axis of Vzz holds 1.22 electrons, and the two across it 1.06 each on average; Sb2's valence shell holds 1.54 s and 3.34 p electrons, of which the p orbital along the axis of Vzz holds 1.22 electrons, and the two across it 1.06 each on average; Sb3's valence shell holds 1.55 s and 3.61 p electrons, of which the p orbital along the axis of Vzz holds 1.25 electrons, and the two across it 1.18 each on average. These counts move charge from anions to cations, so they compare only between sites with like neighbours, and to about 0.03 electron. In our tests an imbalance of under 0.2 electron followed the gradient poorly. In a few test crystals an s electron was worth about −19 mm/s of shift, and a p electron +1."]}, "run_times": {"this_property": ["r²SCAN single point with electric field gradients, 2 runs (10 atoms): 20 s (864 k-points) and 30 s (1,800 k-points) on 16 vCPUs (AMD EPYC).", "r²SCAN single point (10 atoms, 384 k-points): 47 s on 4 vCPUs (AMD EPYC).", "Together these used 16 vCPU-minutes."]}}